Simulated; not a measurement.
{"material": "Sc₃CoC₄ on CdS(0001)", "family": "metallic compounds on III–V and II–VI semiconductors", "design": {"semiconductor": "CdS", "face": "(0001)", "contact": "Sc3CoC4"}, "name": "Sc₃CoC₄ on CdS(0001)", "semiconductor": "CdS", "semiconductor_face": "(0001)", "contact": "Sc3CoC4", "contact_structure": "relaxed from COD 4109719", "contact_space_group": "Immm", "spin": "none, so any magnetic order is left out", "terminating_element": null, "segregated_element": null, "method": "Periodic cells of alternating semiconductor and contact, each with two interfaces and its own orientation of the contact, which takes the strain. The learned potential PET-MAD chose each cell's endings and arrangement. Our DFT code then relaxed all but the semiconductor's middle in r²SCAN (PAW, 480 eV). A barrier joins r²SCAN's Fermi level to the bulk's HSE06 band edges through the electrostatic potential in that middle, with spin–orbit coupling in the valence edge. It is the named face's, and the interface energy is the mean of that face's and the opposite one's. The interface energy is against the bulk semiconductor and the strained contact, whose strain energy is the learned potential's, at the chemical potentials given, which are in the middle of any range that is left free, and against the pure element for any added atoms. That with no reservoir has each cell at the potentials that favour it least, of those that the two crystals allow. A relaxation has settled once its forces are under 0.12 eV/Å and the next step promises under 0.03 eV, or once they are under 0.35 eV/Å and two steps have gained under 0.03 eV.", "check_against_measurements": {"summary": "This method failed its comparison with measurements on such contacts. Against 47 published barriers of cleanly laid contacts on III–V crystals, nearly all pure metals and two on an antimony-covered face, it was 0.30 eV off (root mean square), and 0.19 eV too low on average. The difference between two contacts on one crystal was 0.22 eV off, which is worse than the 0.17 eV of predicting none, though the difference between two semiconductors under one metal did beat that. These compounds, the ordered alloys and interface energies are unchecked. So these values are this method's, and aren't known to be a real contact's.", "properties": {}}, "notes": ["on this polar face the barrier is rough, as the potential's slope in the semiconductor's middle is followed in a straight line to the face", "every interface is clean and at 0 K; the search lets the outer 3 to 4 Å of each crystal mix, which for a reactive metal can take up most or all of the contact, as that may be only 11 Å thick", "the search is short and can miss the lowest arrangement, and the barriers have no image lowering or band bending", "the k-mesh is shifted to leave out the zone's centre, so states at a band's very edge aren't sampled; a negative barrier means that the Fermi level lies in the band, and its size is rough", "VASP supplied the band edges' small steps from the k-mesh to the true extrema, and the spin–orbit shift", "the search could add or remove outer atoms, so the element that meets the contact needn't be the one that usually ends this face", "the comparison with measurements above has no II–VI crystal; in a separate one, electron barriers on ZnS, ZnTe and CdTe were nearly 0.4 eV too low"], "caution": "Some of these results are doubtful; see the notes after them.", "electron_barrier_eV": -0.05, "hole_barrier_eV": 2.21, "hse06_band_gap_eV": 2.16, "interface_energy_J_per_m2": -1.78, "interface_energy_with_no_reservoir_J_per_m2": 0.34, "values_are": "means over the cells", "cells_without_a_result": 0, "barrier_standard_error_eV": 0.14, "barrier_standard_error_is": "from the 0.14 eV by which such a contact's cells usually scatter", "chemical_potentials_against_the_elements_eV": {"Cd": -0.81, "S": -0.81, "Sc": -0.54, "Co": -1.63, "C": -0.41}, "cells": [{"contact_face": "(001)", "contact_strains_percent": [5.2, -3.4], "area_angstrom2": 60.2, "formula": "C32Cd28Co8S33Sc35", "electron_barrier_eV": -0.05, "hole_barrier_eV": 2.21, "interface_energy_J_per_m2": -1.78, "rough_electron_barrier_at_the_opposite_face_eV": -0.15, "depth_of_the_deepest_atom_whose_bonding_differs_from_the_bulks_angstrom": 4.4, "k_mesh": [4, 4, 1], "largest_force_eV_per_angstrom": 0.061, "relaxation_settled": true, "thickest_mixed_layer_angstrom": 2.5, "contact_atoms": 75, "contact_atoms_over_3.6_angstrom_from_the_semiconductors": 56, "structure_from_the_learned_potential": {"lattice_angstrom": [[8.341, 0.0, 0.0], [-4.17, 7.223, 0.0], [0.599, 2.219, 40.713]], "species": ["C", "C", "C", "C", "C", "C", "C", "C", "Sc", "Sc", "Sc", "Sc", "Sc", "Sc", "Sc", "Sc", "S", "S", "S", "S", "S", "Cd", "Cd", "Sc", "Cd", "Cd", "S", "S", "S", "S", "Cd", "Cd", "Cd", "Cd", "S", "S", "S", "S", "Cd", "Cd", "Cd", "Cd", "S", "S", "S", "S", "Cd", "Cd", "Cd", "Cd", "S", "S", "S", "S", "Cd", "Cd", "Cd", "Cd", "S", "S", "S", "S", "Cd", "Cd", "Cd", "Cd", "Cd", "Cd", "S", "S", "Sc", "Sc", "Cd", "Cd", "S", "S", "S", "S", "S", "S", "Sc", "Sc", "Sc", "Sc", "Sc", "Sc", "Sc", "Sc", "C", "C", "C", "C", "C", "C", "C", "C", "Co", "Co", "Co", "Co", "Sc", "Sc", "Sc", "Sc", "C", "C", "C", "C", "C", "C", "C", "C", "Sc", "Sc", "Sc", "Sc", "Sc", "Sc", "Sc", "Sc", "C", "C", "C", "C", "C", "C", "C", "C", "Co", "Co", "Co", "Co", "Sc", "Sc", "Sc", "Sc"], "cartesian_positions_angstrom": [[1.673, 1.856, -16.828], [3.106, 1.873, -16.824], [3.108, 5.47, -16.823], [1.677, 5.476, -16.825], [5.846, 1.858, -16.822], [-1.061, 1.864, -16.822], [-2.492, 5.471, -16.814], [-1.069, 5.475, -16.812], [4.469, 0.056, -16.283], [0.304, 3.679, -16.269], [0.31, 0.052, -16.266], [4.486, 3.675, -16.253], [2.387, 1.876, -14.558], [6.577, 1.872, -14.554], [2.392, 5.468, -14.539], [-1.781, 5.461, -14.459], [4.548, 0.117, -13.858], [0.441, 3.624, -13.839], [0.177, 0.083, -13.831], [4.309, 3.649, -13.813], [-1.816, 5.447, -11.878], [7.246, 0.337, -11.422], [1.945, 1.801, -11.329], [-0.059, 6.99, -11.405], [2.195, 4.844, -11.339], [6.413, 2.958, -11.308], [0.046, 0.033, -9.008], [2.074, 3.649, -8.937], [0.027, 7.223, -8.906], [6.233, 3.557, -8.796], [-2.099, 5.989, -8.064], [4.13, 2.422, -8.013], [-0.005, 2.388, -8.01], [2.181, 6.071, -7.999], [2.085, 6.019, -5.5], [4.17, 2.408, -5.5], [-2.085, 6.019, -5.5], [0.0, 2.408, -5.5], [0.0, 0.0, -4.666], [-2.085, 3.612, -4.666], [4.17, 0.0, -4.666], [2.085, 3.612, -4.666], [0.0, 0.0, -2.112], [-2.085, 3.612, -2.112], [4.17, 0.0, -2.112], [2.085, 3.612, -2.112], [2.085, 6.019, -1.277], [4.17, 2.408, -1.277], [-2.085, 6.019, -1.277], [0.0, 2.408, -1.277], [2.085, 6.019, 1.277], [4.17, 2.408, 1.277], [-2.085, 6.019, 1.277], [0.0, 2.408, 1.277], [0.0, 0.0, 2.112], [-2.085, 3.612, 2.112], [4.17, 0.0, 2.112], [2.085, 3.612, 2.112], [0.0, 0.0, 4.666], [-2.085, 3.612, 4.666], [4.17, 0.0, 4.666], [2.085, 3.612, 4.666], [2.085, 6.019, 5.5], [4.17, 2.408, 5.5], [-2.085, 6.019, 5.5], [0.0, 2.408, 5.5], [3.006, 4.98, 7.895], [-1.162, 6.866, 7.945], [3.16, 2.313, 7.944], [-0.982, 2.297, 7.989], [7.159, 0.198, 9.507], [-1.193, 4.398, 9.508], [1.231, 2.3, 9.777], [4.852, 2.294, 9.836], [0.856, 5.929, 9.809], [-3.339, 5.84, 9.833], [-1.162, 4.064, 12.002], [7.172, 0.5, 12.004], [2.996, 4.038, 12.007], [3.01, 0.515, 12.006], [-3.269, 5.877, 12.578], [0.904, 5.897, 12.576], [0.967, 2.274, 12.712], [5.055, 2.275, 12.738], [-1.17, 4.089, 14.429], [7.171, 0.467, 14.43], [2.996, 4.105, 14.431], [2.997, 0.449, 14.431], [1.618, 5.9, 14.973], [-2.552, 5.88, 14.973], [0.204, 5.876, 14.974], [4.374, 5.893, 14.974], [0.2, 2.274, 14.991], [5.795, 2.278, 14.994], [1.631, 2.277, 14.993], [4.362, 2.273, 14.997], [-1.174, 2.279, 16.477], [2.996, 2.278, 16.482], [-1.174, 5.882, 16.47], [2.996, 5.898, 16.47], [5.081, 4.078, 16.516], [0.912, 4.078, 16.518], [0.912, 0.476, 16.518], [5.081, 0.476, 16.517], [0.188, 2.275, 17.936], [4.36, 2.275, 17.938], [0.188, 5.885, 17.929], [4.358, 5.888, 17.928], [5.802, 2.277, 17.936], [1.631, 2.277, 17.937], [-2.54, 5.887, 17.929], [1.631, 5.89, 17.929], [-1.176, 4.086, 18.717], [2.995, 4.087, 18.716], [2.996, 0.473, 18.718], [7.165, 0.475, 18.716], [5.079, 2.279, 20.16], [0.907, 2.279, 20.158], [-3.263, 5.891, 20.155], [0.909, 5.89, 20.157], [-1.899, 4.083, 20.943], [2.271, 4.084, 20.942], [2.271, 0.469, 20.945], [6.442, 0.47, 20.944], [3.712, 4.086, 20.944], [-0.458, 4.085, 20.944], [-0.458, 0.471, 20.946], [3.712, 0.471, 20.947], [5.078, 4.088, 22.396], [0.907, 4.086, 22.394], [0.908, 0.47, 22.397], [5.076, 0.474, 22.395], [2.994, 5.888, 22.369], [-1.181, 5.886, 22.367], [-1.176, 2.281, 22.368], [2.988, 2.281, 22.362]]}, "structure_relaxed_in_r2scan": {"lattice_angstrom": [[8.341, 0.0, 0.0], [-4.17, 7.223, 0.0], [0.638, 2.189, 40.742]], "species": ["C", "C", "C", "C", "C", "C", "C", "C", "Sc", "Sc", "Sc", "Sc", "Sc", "Sc", "Sc", "Sc", "S", "S", "S", "S", "S", "Cd", "Cd", "Sc", "Cd", "Cd", "S", "S", "S", "S", "Cd", "Cd", "Cd", "Cd", "S", "S", "S", "S", "Cd", "Cd", "Cd", "Cd", "S", "S", "S", "S", "Cd", "Cd", "Cd", "Cd", "S", "S", "S", "S", "Cd", "Cd", "Cd", "Cd", "S", "S", "S", "S", "Cd", "Cd", "Cd", "Cd", "Cd", "Cd", "S", "S", "Sc", "Sc", "Cd", "Cd", "S", "S", "S", "S", "S", "S", "Sc", "Sc", "Sc", "Sc", "Sc", "Sc", "Sc", "Sc", "C", "C", "C", "C", "C", "C", "C", "C", "Co", "Co", "Co", "Co", "Sc", "Sc", "Sc", "Sc", "C", "C", "C", "C", "C", "C", "C", "C", "Sc", "Sc", "Sc", "Sc", "Sc", "Sc", "Sc", "Sc", "C", "C", "C", "C", "C", "C", "C", "C", "Co", "Co", "Co", "Co", "Sc", "Sc", "Sc", "Sc"], "cartesian_positions_angstrom": [[1.654, 1.905, -16.848], [3.066, 1.892, -16.845], [3.068, 5.487, -16.838], [1.66, 5.523, -16.838], [5.829, 1.895, -16.841], [-1.102, 1.866, -16.849], [-2.516, 5.511, -16.839], [-1.108, 5.503, -16.845], [4.43, 0.084, -16.265], [0.259, 3.706, -16.277], [0.286, 0.082, -16.255], [4.458, 3.698, -16.231], [2.327, 1.904, -14.541], [6.569, 1.921, -14.528], [2.358, 5.495, -14.507], [-1.808, 5.478, -14.453], [4.546, 0.137, -13.855], [0.282, 3.665, -13.877], [0.202, 0.11, -13.834], [4.261, 3.668, -13.804], [-1.882, 5.524, -11.833], [7.186, 0.236, -11.453], [1.971, 1.69, -11.302], [0.024, 6.864, -11.41], [2.17, 4.619, -11.444], [6.535, 2.99, -11.39], [0.073, 0.054, -9.03], [2.127, 3.655, -8.878], [0.04, 7.219, -8.912], [6.275, 3.558, -8.821], [-2.093, 5.979, -8.096], [4.18, 2.424, -8.029], [0.036, 2.409, -8.027], [2.202, 6.077, -8.027], [2.085, 6.019, -5.5], [4.17, 2.408, -5.5], [-2.085, 6.019, -5.5], [0.0, 2.408, -5.5], [0.0, 0.0, -4.666], [-2.085, 3.612, -4.666], [4.17, 0.0, -4.666], [2.085, 3.612, -4.666], [0.0, 0.0, -2.112], [-2.085, 3.612, -2.112], [4.17, 0.0, -2.112], [2.085, 3.612, -2.112], [2.085, 6.019, -1.277], [4.17, 2.408, -1.277], [-2.085, 6.019, -1.277], [0.0, 2.408, -1.277], [2.085, 6.019, 1.277], [4.17, 2.408, 1.277], [-2.085, 6.019, 1.277], [0.0, 2.408, 1.277], [0.0, 0.0, 2.112], [-2.085, 3.612, 2.112], [4.17, 0.0, 2.112], [2.085, 3.612, 2.112], [0.0, 0.0, 4.666], [-2.085, 3.612, 4.666], [4.17, 0.0, 4.666], [2.085, 3.612, 4.666], [2.085, 6.019, 5.5], [4.17, 2.408, 5.5], [-2.085, 6.019, 5.5], [0.0, 2.408, 5.5], [2.98, 4.979, 7.899], [-1.165, 6.838, 7.949], [3.11, 2.299, 7.916], [-1.032, 2.29, 7.986], [7.157, 0.24, 9.555], [-1.198, 4.337, 9.558], [1.256, 2.284, 9.79], [4.775, 2.292, 9.828], [0.857, 5.921, 9.79], [-3.322, 5.859, 9.819], [-1.16, 4.058, 12.045], [7.165, 0.497, 12.045], [2.991, 4.043, 12.011], [3.026, 0.514, 12.01], [-3.27, 5.882, 12.607], [0.903, 5.893, 12.609], [0.939, 2.275, 12.737], [5.082, 2.278, 12.753], [-1.171, 4.094, 14.451], [7.171, 0.458, 14.451], [3.001, 4.092, 14.43], [2.996, 0.46, 14.428], [1.615, 5.877, 15.012], [-2.556, 5.867, 15.012], [0.211, 5.901, 15.013], [4.382, 5.908, 15.013], [0.213, 2.293, 15.029], [5.786, 2.259, 15.032], [1.627, 2.26, 15.037], [4.37, 2.291, 15.04], [-1.171, 2.276, 16.495], [2.999, 2.276, 16.502], [-1.17, 5.888, 16.49], [2.997, 5.887, 16.49], [5.081, 4.079, 16.54], [0.917, 4.077, 16.541], [0.917, 0.472, 16.54], [5.08, 0.475, 16.54], [0.19, 2.272, 17.952], [4.363, 2.275, 17.955], [0.191, 5.886, 17.946], [4.361, 5.884, 17.946], [5.807, 2.279, 17.953], [1.635, 2.277, 17.954], [-2.535, 5.891, 17.946], [1.636, 5.89, 17.946], [-1.171, 4.082, 18.739], [2.998, 4.081, 18.741], [2.999, 0.47, 18.741], [7.168, 0.47, 18.74], [5.086, 2.279, 20.182], [0.911, 2.274, 20.182], [-3.258, 5.887, 20.178], [0.914, 5.888, 20.179], [-1.894, 4.082, 20.971], [2.276, 4.081, 20.97], [2.276, 0.469, 20.971], [6.447, 0.472, 20.972], [3.722, 4.085, 20.971], [-0.449, 4.081, 20.969], [-0.45, 0.465, 20.973], [3.721, 0.472, 20.97], [5.086, 4.086, 22.432], [0.913, 4.08, 22.423], [0.914, 0.464, 22.432], [5.083, 0.476, 22.425], [3.001, 5.887, 22.386], [-1.176, 5.887, 22.376], [-1.171, 2.273, 22.383], [2.995, 2.278, 22.376]]}}], "notes_on_the_results": {"notes": ["in cell 1 the two interfaces together are rich in the semiconductor's anions, as the search could choose among a face's endings and add atoms; a real contact with fewer to draw on could have another barrier", "at electron barriers under 0.18 eV the Fermi level is inside r²SCAN's own conduction band, whose electrons may hold the barrier up", "in its cell the two crystals have mixed, so the interface isn't abrupt: the barrier there is that of the mixed layer found, and not of the contact's own crystal and face, and the interface energy includes the heat of that reaction, as far as this thin cell and short search let it go", "the search could add or remove atoms at the chemical potentials given, as if from a reservoir, and the interface energy includes what that gained; had the two crystals been their only source, with pure elements left over, the same cells would give 0.34 J/m², or less if those elements reacted in turn", "the calculated gap is 0.2 to 0.4 eV narrower than the measured one"]}, "run_times": ["structure search with the learned potential PET-MAD, 2 runs (136 to 215 atoms): 1,231 to 1,468 s each on 16 vCPUs (AMD EPYC).", "r²SCAN relaxation in our DFT code (136 atoms): 551 s on 16 vCPUs (Intel Xeon).", "r²SCAN single point in our DFT code (136 atoms): 1,004 s on 16 vCPUs (Intel Xeon)."]}